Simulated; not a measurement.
{"formula": "CeMg2P2", "space_group": "P-3m1", "property": "orbital make-up of the electronic states", "method": {"name": "r²SCAN, with Löwdin's projections of the states", "program": "our DFT code", "known_error": "In our tests on 61 crystals, our DFT code and VASP agreed within 0.05 eV on a centre and 1 point on a share nine times in ten, but another choice of orbitals often changes a share by 10 to 60% of itself, and typically moves a centre by 0.1 eV, or by 0.3 for an early metal's d and 0.7 for a metal's p."}, "notes": ["Our DFT code projects the states on free atoms' orbitals, made orthogonal by Löwdin's method, and our own script averages over energy, so counts and shares are approximate.", "A shell's centre is the mean energy of the middle 80% of its filled states, over all its element's atoms, and its marks are the means around their 10% and 90% points. Its count includes its share of the bonds, so a formally empty shell has one too.", "Energies are from the Fermi level, and states are counted down to −12 eV, or −17 for Ce 5d and P 3p. A shell may have gaps between its marks, so its centre is a mean and needn't be a level. Weight in a distant band can pull a mark far out, and the centre too.", "Densities of states are of both spins, and are converged to about 5%, except beside narrow peaks and in dips. Those at the Fermi level are averaged over about 0.1 eV, so beside a steep edge they take in its tail.", "The rest of the states lies in shells that aren't named, such as most elements' outer s, or in no orbital, as between the atoms. Most metals' empty p shells aren't projected on, so their neighbours' counts and shares take in part of that weight.", "The d shell of Ce is wide enough to take in part of the neighbours' states, so its weight in the filled states and at the Fermi level can be too high.", "These states are calculated without spin–orbit coupling, which would split Ce 4f.", "The remaining notes are on the crystal's structure and ground state.", "r²SCAN leaves the 4f electron of trivalent Ce at the Fermi level, which can make an insulator a metal. A partly filled 4f shell has several states in r²SCAN, and a calculation can end in one that is up to 0.1 eV per atom above the lowest.", "r²SCAN can give a metal moments that are too large, or that the real one lacks, and can choose the wrong order."], "caution": "The crystal's structure or ground state is in some doubt; see the notes after the results.", "structure": {"cell": {"a": 4.239, "c": 7.03}, "sites": [["Ce", "1a", 0, 0, 0], ["Mg", "2d", "1/3", "2/3", 0.3651], ["P", "2d", "1/3", "2/3", 0.7412]], "relaxed_in": "r²SCAN", "starting_structure": "a calculated one from the Alexandria database"}, "values": {"filled_shells": {"Ce 5d": {"electrons_per_atom": 2.3, "centre_eV": null, "lower_mark_eV": null, "upper_mark_eV": -0.2}, "Ce 4f": {"electrons_per_atom": 1.2, "centre_eV": -0.67, "lower_mark_eV": -2.1, "upper_mark_eV": -0.3}, "P 3p": {"electrons_per_atom": 4.5, "centre_eV": -3.67, "lower_mark_eV": -5.2, "upper_mark_eV": -2.6}}, "states_at_the_fermi_level_per_eV_per_atom": 0.4, "mean_states_per_eV_per_atom_in_ranges_from_the_fermi_level": {"−1.5 to 0 eV": 0.27, "−0.3 to 0 eV": 0.37, "0 to 0.3 eV": 0.65, "0 to 1.5 eV": 1.66}, "shares_at_the_fermi_level_percent": {"Ce 5d": 47, "Ce 4f": 34, "P 3p": 7, "the rest": 12}, "states_at_the_fermi_level_per_eV_per_atom_of_its_element": {"Ce 5d": 0.94, "Ce 4f": 0.68, "P 3p": 0.076}}, "ground_state": {"method": "r²SCAN", "program": "our DFT code", "energy_above_hull_meV_per_atom": 4, "magnetic_order": "antiferromagnetic", "kind_of_order_is_decided_in_this_method": false}, "notes_on_the_results": {"notes": ["Part of Ce 5d lies far down, among the s bands, which pull its lower mark down to −8.9 eV, and can pull its centre too, which comes out at −3.21 eV, so neither is given as a value.", "Within 1.5 eV of the Fermi level the density of states, per eV and atom and averaged over about 0.1 eV, is highest (3.21) at +1.30 eV. Unaveraged, it is under 0.002, as in a gap or a very light band, from about −2.06 to −0.81 eV.", "The remaining notes are on the crystal's structure and ground state.", "The magnetic order is undecided, since the states that were compared may fill their orbitals differently."]}, "run_times": {"this_property": ["Our DFT code, r²SCAN single point with density of states (10 atoms, 225 k-points, 1,440-point k-mesh for the density of states, spin-polarised): 92 s on 16 vCPUs (Intel Xeon)."]}}